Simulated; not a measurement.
{"formula": "FeHfTaO6", "space_group": "P4_2nm", "property": "magnetic ground state among collinear orders", "method": {"name": "r²SCAN+U (U = 2.5 eV on Fe)", "program": "dft", "known_error": "On oxides and halides with a U in our tests, it told rightly whether a magnet has a net moment or is an antiferromagnet in 158 of 184, missed measured ordered moments by 0.3 μB on average, and gave an order to 10 of 11 that really have none. Its competing phases and elements may have used any of our builds. Put on one zero, their energies agreed within 0.13 meV per atom in nine of ten, but about one magnetic run in fifty ended in another state."}, "notes": ["The moments are spins alone, and a site's is that within a sphere whose radius is about 0.4 of its atom's shortest bond.", "A label such as O1 counts that element's sites, in the structure's order.", "The values with spin–orbit coupling rest on a further run, with no atom moved and the spins started along c. All the others leave it out.", "In our tests on oxides, the gap in r²SCAN with a U missed measured ones by 0.5 eV on average, and was about as often too wide as too narrow."], "caution": "Some of these results are doubtful; see the notes after them.", "structure": {"cell": {"a": 4.739, "c": 9.316}, "sites": [["Fe", "2a", 0, 0, 0], ["Hf", "2a", 0, 0, 0.3317], ["Ta", "2a", 0, 0, 0.6661], ["O", "4c", 0.1908, 0.1908, 0.8303], ["O", "4c", 0.1962, 0.1962, 0.5076], ["O", "4c", 0.2021, 0.2021, 0.1643]], "relaxed_in": "r²SCAN+U (U = 2.5 eV on Fe)", "starting_structure": "a calculated one from the Alexandria database"}, "values": {"magnetic_order": "antiferromagnetic", "kind_of_order_is_decided_in_this_method": true, "net_moment_μB_per_formula_unit": 0.0, "site_moments_μB": {"Fe": [4.06, -4.06], "O1": [0.09, -0.09], "O2": [0.07, -0.07], "O3": [0.09, -0.09]}, "with_spin_orbit": {"sizes_of_spin_moments_μB": {"Fe": 4.05}}, "without_it_on_the_same_k_points": {"sizes_of_spin_moments_μB": {"Fe": 4.06}}, "list_of_orders": [{"order": "the ground state's order (spins opposed in half of the Fe–Fe pairs at 4.74 Å and half at 5.74 Å)", "energy_meV_per_magnetic_atom": -6.3}, {"order": "spins opposed in all of the Fe–Fe pairs at 4.74 Å and half at 5.74 Å", "energy_meV_per_magnetic_atom": -0.5}, {"order": "parallel spins", "energy_meV_per_magnetic_atom": 0}, {"order": "spins opposed in none of the Fe–Fe pairs at 4.74 Å and half at 5.74 Å", "energy_meV_per_magnetic_atom": 0.2}]}, "ground_state": {"method": "r²SCAN+U", "program": "dft", "energy_above_hull_meV_per_atom": 32}, "notes_on_the_results": {"notes": ["By their coarse meshes of k-points, the list's energies can be several meV off.", "Spins are opposed in half of the Fe–Fe pairs at 4.74 Å and in half at 5.74 Å. The spins form (100) layers 2.4 Å apart, two up and two down.", "This is the lowest state found from eight collinear starts. The list's distances and energies, per Fe, are from rougher runs with fewer k-points, on the structure relaxed from parallel spins. With the full k-points, and relaxed only where that promised a gain, this state lies 6.2 meV per Fe below parallel spins. Relaxing this order promised next to no gain, so its structure is the one to which the parallel start relaxed. The list leaves out further states, from +0.6 up."]}}